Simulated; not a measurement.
{"formula": "Au2O(SeO3)2", "space_group": "Pba2", "property": "surface energy and band edges", "of": {"face": "(0 0 1)", "terminations": ["O, with 2 O at 0.96 Å beneath it as cut", "2 O, with 2 Se at 0.39 Å beneath it as cut"]}, "method": {"name": "r²SCAN+rVV10 on a slab", "program": "dft"}, "notes": ["The cut breaks no bond between nearest neighbours.", "The slab's two sides differ, so its energy and stress are their means, and any pair of numbers is in the order of the terminations.", "The slab is bare and stoichiometric. A learned potential (PET-OMat) chose its cut.", "The values leave out spin–orbit coupling.", "The remaining notes are on the crystal's structure and ground state.", "In our tests on compounds of Rh, Ir, Pd, Pt or Au with oxygen or a halogen, the gap in r²SCAN+rVV10 was typically 30 to 50% narrower than HSE06's, which may itself be too wide."], "caution": "Some of these results are doubtful; see the notes after them.", "structure": {"cell": {"a": 6.911, "b": 11.419, "c": 3.977}, "sites": [["Au", "4c", 0.1927, 0.0645, 0], ["Se", "4c", 0.1059, 0.3271, 0.2644], ["O", "2a", 0, 0, 0.6879], ["O", "4c", 0.0324, 0.2107, 0.0148], ["O", "4c", 0.1223, 0.6247, 0.3614], ["O", "4c", 0.1587, 0.4173, 0.9298]], "relaxed_in": "r²SCAN+rVV10", "starting_structure": "a calculated one from the Materials Project", "slab": {"atoms": 110, "thickness_A": 19.9, "surface_cell": {"a": 6.91, "b": 11.42, "gamma": 90.0}}}, "values": {"mean_surface_energy_J_per_m2": null, "ionisation_energy_eV": null, "electron_affinity_eV": null}, "ground_state": {"method": "r²SCAN+rVV10", "program": "dft", "energy_above_hull_meV_per_atom": 5, "magnetic_order": "none"}, "notes_on_the_results": {"notes": ["As cut, the slab has an electric field inside, from a polar cut or from charge that passes between its sides, and it wasn't relaxed. Another termination of this face needn't have one. Such a field tilts a slab's levels, and makes its energy depend on its thickness. So its figures are unreliable, and none is given as a value."], "on_the_method": {"known_error": "None applies, since it gives no value."}}, "run_times": {"this_property": ["The learned potential PET-OMat, first guess at the structure, which DFT may not use (22 atoms): 10 s on 4 vCPUs (Intel Xeon).", "The learned potential PET-OMat, screening and relaxations of candidate slabs (at most 128 atoms, 13 faces): 10 min on 16 vCPUs (AMD EPYC).", "r²SCAN+rVV10 single point, 2 runs (110 atoms, cell with vacuum): 73 s (6 k-points) and 5.8 min (40 k-points) on 16 vCPUs (Intel Xeon).", "r²SCAN+rVV10 single point (22 atoms, 42 k-points): 15 s on 4 vCPUs (AMD EPYC).", "r²SCAN+rVV10 single point (22 atoms, 680 k-points): 4 s on one H100 GPU.", "r²SCAN+rVV10 single point with band energies, 2 runs (22 atoms, 30 k-points, bands at 1 k-point): 12 s each on 4 vCPUs (AMD EPYC).", "HSE06 single point with band energies (22 atoms, 30 k-points, bands at 2 k-points): 46 s on 16 vCPUs (AMD EPYC).", "Together these used 4.9 vCPU-hours and 4 s of an H100."]}}